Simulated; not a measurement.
{"formula": "NiSi", "space_group": "Pnma", "property": "the elastic constants, and the bulk, shear and Young's moduli", "method": {"name": "small strains, starting from the crystal as relaxed in BLYP", "program": "our DFT code", "run_in": "BLYP", "as_run": ["Our DFT code strained the relaxed crystal, in BLYP."], "in_general": "The cell is strained slightly along each independent direction, its atoms are relaxed, and the elastic constants are read from the stresses, in the ground state's own method and magnetic order. The moduli are Hill's means for a dense polycrystal at 0 K. They say how a perfect crystal gives at first, and nothing of when it yields or breaks. Our DFT code, VASP or ABINIT gives the forces and stresses, and our own scripts fit the constants to them. Outside our DFT code they also relax the atoms, and they correct VASP's stress for its cutoff."}, "notes": ["Our DFT code strained the relaxed crystal, in BLYP."], "values": {"bulk_modulus_in_GPa": 134, "shear_modulus_in_GPa": 70, "Young's_modulus_in_GPa": 178}, "structure": {"cell": {"a": 5.26, "b": 3.404, "c": 5.775}, "sites": [["Ni", "4c", 0.0035, 0.25, 0.1946], ["Si", "4c", 0.1854, 0.25, 0.5808]], "relaxed_in": "BLYP", "starting_structure": "a measured one from the Crystallography Open Database"}, "notes_on_the_results": {"notes": ["Elastic constants in GPa (atoms relaxed under strains of about 2%, x along a and y in the plane of a and b): C₁₁ = 224, C₁₂ = 124, C₁₃ = 83.1, C₂₂ = 179, C₂₃ = 101, C₃₃ = 192, C₄₄ = 78.7, C₅₅ = 109, C₆₆ = 95.5.", "A polycrystal, by Hill's mean: bulk modulus 134 GPa, shear modulus 69.6 GPa, Young's modulus 178 GPa, Poisson's ratio 0.28."]}, "run_times": {"this_calculation": ["Our DFT code, BLYP relaxation in a fixed cell for the elastic constants, 6 runs (8 atoms, 3,120 k-points): from 46 s to 4.1 min (both of those: 4 steps) on 16 vCPUs, summing to 8.8 min."]}}